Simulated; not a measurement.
{"formula": "SrPb(OH)2Br2", "space_group": "Cm", "property": "orbital make-up of the electronic states", "method": {"name": "r²SCAN, with Löwdin's projections of the states", "program": "our DFT code", "known_error": "In our tests on 61 crystals, our DFT code and VASP agreed within 0.05 eV on a centre and 1 point on a share nine times in ten, but another choice of orbitals often changes a share by 10 to 60% of itself, and typically moves a centre by 0.1 eV, or by 0.3 for an early metal's d and 0.7 for a metal's p."}, "notes": ["Our DFT code projects the states on free atoms' orbitals, made orthogonal by Löwdin's method, and our own script averages over energy, so counts and shares are approximate.", "A shell's centre is the mean energy of the middle 80% of its filled states, over all its element's atoms, and its marks are the means around their 10% and 90% points. Its count includes its share of the bonds, so a formally empty shell has one too.", "What a shell has below the lowest energy that is counted, as in the 2s bands of N, O and F, is left out, so its count can be short.", "Energies are from the valence-band top, and states are counted down to −12 eV, or −17 for Pb 6s. A shell may have gaps between its marks, so its centre is a mean and needn't be a level. Weight in a distant band can pull a mark far out, and the centre too.", "The shares of the highest filled and the lowest empty state are means over any states that are degenerate with them. Those within 0.3 eV can differ, since a flatter band nearby can outweigh that state.", "The rest of the states lies in shells that aren't named, such as most elements' outer s, or in no orbital, as between the atoms. Most metals' empty p shells aren't projected on, so their neighbours' counts and shares take in part of that weight.", "The empty d shell of Sr is projected on for the shares, and not for the counts.", "The d shell of Sr is wide enough to take in part of the neighbours' states, so its weight in the filled states can be too high.", "These states are calculated without spin–orbit coupling, which would split Br 4p and Pb 6p.", "The remaining notes are on the crystal's structure and ground state.", "The gap in r²SCAN is typically 20 to 30% too narrow, by our tests.", "With spin–orbit coupling a gap in r²SCAN is usually too narrow, so it needn't be nearer the real one than the gap without."], "structure": {"cell": {"a": 11.566, "b": 4.08, "c": 7.511, "beta": 118.02}, "sites": [["Sr", "2a", 0, 0, 0], ["Pb", "2a", 0.3495, 0, 0.4991], ["O", "2a", 0.3748, 0, 0.8259], ["O", "2a", 0.968, 0, 0.6447], ["H", "2a", 0.0389, 0, 0.6109], ["H", "2a", 0.2933, 0, 0.8321], ["Br", "2a", 0.5858, 0, 0.3902], ["Br", "2a", 0.7287, 0, 0.0396]], "relaxed_in": "r²SCAN", "starting_structure": "a calculated one from the Open Quantum Materials Database"}, "values": {"filled_shells": {"Pb 6s": {"electrons_per_atom": 1.9, "centre_eV": -5.59, "lower_mark_eV": -7.2, "upper_mark_eV": -0.3}, "Pb 6p": {"electrons_per_atom": 1.0, "centre_eV": -2.46, "lower_mark_eV": -4.7, "upper_mark_eV": -0.9}, "O 2p": {"electrons_per_atom": 5.1, "centre_eV": -2.85, "lower_mark_eV": -6.0, "upper_mark_eV": -0.9}, "H 1s": {"electrons_per_atom": 0.3, "centre_eV": -5.31, "lower_mark_eV": -6.7, "upper_mark_eV": -4.5}, "Br 4p": {"electrons_per_atom": 5.6, "centre_eV": -1.22, "lower_mark_eV": -2.4, "upper_mark_eV": -0.4}}, "shares_within_0.3_eV_of_the_valence_band_top_percent": {"Br 4p": 50, "O 2p": 29, "Pb 6s": 16, "Pb 6p": 2, "Sr 4d": 1, "the rest": 1}, "shares_within_0.3_eV_of_the_conduction_band_bottom_percent": {"Pb 6p": 74, "Sr 4d": 5, "Br 4p": 5, "O 2p": 2, "Pb 6s": 1, "H 1s": 1, "the rest": 12}, "shares_of_the_highest_filled_state_percent": {"Br 4p": 42, "O 2p": 32, "Pb 6s": 22, "Sr 4d": 1, "Pb 6p": 1, "the rest": 2}, "shares_of_the_lowest_empty_state_percent": {"Pb 6p": 76, "Sr 4d": 6, "Br 4p": 3, "O 2p": 1, "Pb 6s": 1, "H 1s": 1, "the rest": 13}}, "ground_state": {"method": "r²SCAN", "program": "our DFT code", "energy_above_hull_meV_per_atom": 0, "magnetic_order": "none"}, "run_times": {"this_property": ["Our DFT code, r²SCAN single point with density of states, 2 runs (8 atoms, 7×7×7 k-mesh, 16×16×16 k-mesh for the density of states): 44 to 48 s each on 16 vCPUs (AMD EPYC).", "Of these, the runs added for the analysis of the shells (methods run: r²SCAN) used 12 vCPU-minutes.", "Of these, the runs added for the analysis of the band edges (methods run: r²SCAN) used 13 vCPU-minutes.", "A calculation may also rest on runs that weren't added for it."]}}